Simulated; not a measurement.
{"formula": "BaEuCu2S2F2", "space_group": "P4mm", "property": "Mössbauer parameters", "of": {"nucleus": "151Eu"}, "method": {"name": "r²SCAN", "program": "dft", "known_error": "In our tests its isomer shifts missed 26 measured ones by 1.3 mm/s on average, of a range of 14."}, "notes": ["The parameters are for atoms at rest. Velocities are for the γ ray of 21.54 keV. The coupling is eQVzz, for the ground level's tabulated quadrupole moment Q of +903 mb (Stone, IAEA, INDC(NDS)-0833, 2021).", "The isomer shift is against EuF₃, from the density at the nucleus by a straight line that is fitted to the measured shifts of 26 sites. It spreads the shifts of Eu(II) about half as widely again as they are measured. For Eu(III) it has held only in oxides and a fluoride. Beside Cl and Br, r²SCAN left that ion partly divalent, and its shift 4 mm/s too low. We haven't compared this nucleus's calculated couplings with measured ones.", "Spin–orbit coupling is left out, which can move the gradients at and beside Eu. In our tests it moved some heavy elements' by next to nothing, and Bi's in Bi₂Se₃ by over half.", "The gradients are those of the magnetic state, whose order, uneven filling of the orbitals or slight distortion can give a site a gradient or an asymmetry that the structure's symmetry forbids.", "The remaining notes are on the crystal's structure and ground state.", "r²SCAN can make the volume of a compound of divalent Eu 5% too small.", "r²SCAN puts europium's filled 4f states too high, so the real gap may be much wider than r²SCAN's.", "r²SCAN can choose the wrong magnetic order, or give one to a crystal that really has none."], "caution": "The crystal's structure or ground state is in some doubt; see the notes after the results.", "values": {"sites": {"Eu": {"isomer_shift_mm_per_s": -13.6, "quadrupole_coupling_mm_per_s": 2.52, "Vzz_1e21_V_per_m2": 2.0, "asymmetry": 0, "Vzz_axis": "along c"}}}, "structure": {"cell": {"a": 3.995, "c": 8.841}, "sites": [["Ba", "1a", 0, 0, 0], ["Eu", "1b", 0.5, 0.5, 0.3542], ["Cu", "2c", 0.5, 0, 0.663], ["S", "1a", 0, 0, 0.5125], ["S", "1b", 0.5, 0.5, 0.8183], ["F", "2c", 0.5, 0, 0.1904]], "relaxed_in": "r²SCAN", "starting_structure": "a calculated one from the Open Quantum Materials Database"}, "ground_state": {"method": "r²SCAN", "program": "dft", "energy_above_hull_meV_per_atom": 47, "magnetic_order": "ferromagnetic", "kind_of_order_is_decided_in_this_method": false}, "notes_on_the_results": {"notes": ["No hyperfine field is given, since in our tests at Eu and Gd its contact part was 3 to 8 times the whole measured field.", "The remaining notes are on the crystal's structure and ground state.", "The magnetic order is undecided, since the lowest states are too close to rank with confidence."]}, "run_times": {"this_property": ["r²SCAN single point with electric field gradients (8 atoms, 392 k-points, spin-polarised): 1.7 min on 4 vCPUs (Intel Xeon)."]}}